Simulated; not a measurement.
{"formula": "Ca2CoRhSn4", "space_group": "Amm2", "property": "orbital make-up of the electronic states", "method": {"name": "r²SCAN, with Löwdin's projections of the states", "program": "our DFT code", "known_error": "In our tests on 61 crystals, our DFT code and VASP agreed within 0.05 eV on a centre and 1 point on a share nine times in ten, but another choice of orbitals often changes a share by 10 to 60% of itself, and typically moves a centre by 0.1 eV, or by 0.3 for an early metal's d and 0.7 for a metal's p."}, "notes": ["Our DFT code projects the states on free atoms' orbitals, made orthogonal by Löwdin's method, and our own script averages over energy, so counts and shares are approximate.", "A shell's centre is the mean energy of the middle 80% of its filled states, over all its element's atoms, and its marks are the means around their 10% and 90% points. Its count includes its share of the bonds, so a formally empty shell has one too.", "Energies are from the Fermi level, and states are counted down to −12 eV, or −17 for Sn 5s and Sn 5p. A shell may have gaps between its marks, so its centre is a mean and needn't be a level. Weight in a distant band can pull a mark far out, and the centre too.", "Densities of states are of both spins, and are converged to about 5%, except beside narrow peaks and in dips. Those at the Fermi level are averaged over about 0.1 eV, so beside a steep edge they take in its tail.", "The rest of the states lies in shells that aren't named, such as most elements' outer s, or in no orbital, as between the atoms. Most metals' empty p shells aren't projected on, so their neighbours' counts and shares take in part of that weight.", "The empty d shell of Ca is projected on for the shares, and not for the counts.", "The d shell of Ca is wide enough to take in part of the neighbours' states, so its weight at the Fermi level can be too high.", "These states are calculated without spin–orbit coupling, which would split Sn 5p.", "The remaining notes are on the crystal's structure and ground state.", "r²SCAN puts the magnetic metals Cr, Fe and Co too low in energy beside many of their compounds, so one that has been made can seem unstable, most of all where that element is among its competing phases."], "caution": "The crystal's structure or ground state is in some doubt; see the notes after the results.", "values": {"filled_shells": {"Co 3d": {"electrons_per_atom": 8.1, "centre_eV": -1.41, "lower_mark_eV": -2.7, "upper_mark_eV": -0.5}, "Rh 4d": {"electrons_per_atom": 8.6, "centre_eV": -2.53, "lower_mark_eV": -4.3, "upper_mark_eV": -1.2}, "Sn 5s": {"electrons_per_atom": 1.5, "centre_eV": -7.62, "lower_mark_eV": -9.9, "upper_mark_eV": -2.9}, "Sn 5p": {"electrons_per_atom": 3.0, "centre_eV": -3.06, "lower_mark_eV": -6.7, "upper_mark_eV": -0.7}}, "states_at_the_fermi_level_per_eV_per_atom": 0.42, "mean_states_per_eV_per_atom_in_ranges_from_the_fermi_level": {"−1.5 to 0 eV": 0.8, "−0.3 to 0 eV": 0.48, "0 to 0.3 eV": 0.4, "0 to 1.5 eV": 0.39}, "shares_at_the_fermi_level_percent": {"Sn 5p": 33, "Co 3d": 28, "Ca 3d": 16, "Rh 4d": 10, "Sn 5s": 5, "the rest": 7}, "states_at_the_fermi_level_per_eV_per_atom_of_its_element": {"Ca 3d": 0.26, "Co 3d": 0.94, "Rh 4d": 0.35, "Sn 5s": 0.041, "Sn 5p": 0.28}}, "structure": {"cell": {"a": 7.41, "b": 4.28, "c": 10.987}, "sites": [["Ca", "2a", 0, 0, 0], ["Ca", "2b", 0.5, 0, 0.1269], ["Co", "2a", 0, 0, 0.2747], ["Rh", "2b", 0.5, 0, 0.851], ["Sn", "4c", 0.1973, 0, 0.7101], ["Sn", "4c", 0.2923, 0, 0.4142]], "relaxed_in": "r²SCAN", "starting_structure": "a calculated one from the Open Quantum Materials Database"}, "ground_state": {"method": "r²SCAN", "program": "our DFT code", "energy_above_hull_meV_per_atom": 55, "magnetic_order": "antiferromagnetic"}, "notes_on_the_results": {"notes": ["Within 1.5 eV of the Fermi level the density of states, per eV and atom and averaged over about 0.1 eV, is highest (1.26) at the lower end of that range. Within 1.5 eV of the Fermi level it is lowest (0.31) at +0.70 eV.", "The remaining notes are on the crystal's structure and ground state.", "Only some starts reach its moments, and DFT often gives such a metal moments that the real one lacks, so this one's may not be real."]}, "run_times": {"this_property": ["Our DFT code, r²SCAN single point with density of states, 4 runs (16 atoms, 175 k-points, 972-point k-mesh for the density of states, spin-polarised): 6.0 to 11 min each on 16 vCPUs (AMD EPYC), summing to 31 min.", "Of these, the runs added for the analysis of the shells (methods run: r²SCAN) used 3.7 vCPU-hours.", "Of these, the runs added for the analysis of the Fermi level (methods run: r²SCAN) used 4.4 vCPU-hours.", "A calculation may also rest on runs that weren't added for it."]}}